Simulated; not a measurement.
{"formula": "YCu2InO4", "space_group": "P-3m1", "property": "Seebeck coefficient against doping and temperature", "of": {"carriers": "electrons"}, "method": {"name": "Boltzmann equation at a constant relaxation time, on r²SCAN's bands with spin–orbit coupling", "program": "The DFT code and BoltzTraP2 26.3.1", "known_error": "In our tests on 18 doped crystals with gaps under 1 eV in r²SCAN, it missed 76 measured coefficients by 24 μV/K in the median, and nine in ten by under 100. Our checks add no k-points between the lines that a note describes, so a value can occasionally be off by several times what they show, above all where many bands cross near an edge, as in a supercell."}, "notes": ["Each mass is that of one parabolic band with as many electrons and the same conductivity or Seebeck coefficient. Those are of the electrons alone, and count the undoped crystal's own among them.", "The values without an axis are for grains of all orientations side by side.", "While one sign of carrier conducts, the coefficient depends on how the relaxation time changes with energy, and not on its length. The second set of values has scattering in proportion to the density of states, which in doped crystals missed measurements by more, nearly always falling short, and sometimes had the wrong sign.", "The highest power factor is sought among the dopings of 10¹⁷ to 10²¹ per cm³ that give the coefficient the carriers' own sign, and leave the Fermi level within 0.5 eV of the gap.", "Doping only moves the Fermi level in the static crystal's bands, which is crude at 10²¹ per cm³. Phonon drag and polarons are left out, and whether the crystal can be so doped or so heated isn't calculated.", "The remaining notes are on the crystal's structure and ground state.", "r²SCAN binds monovalent Cu in oxides too weakly against divalent Cu and the metal, by about 0.1 eV for each Cu atom in our test against measurement. So it makes Cu₂O unstable against CuO and Cu, though the real one is stable.", "r²SCAN puts Cu's and Ag's filled d levels too high, so such a compound's gap is typically 0.8 to 1.5 eV too narrow, and can close."], "caution": "Some of these results are doubtful; see the notes after them.", "structure": {"cell": {"a": 3.428, "c": 11.42}, "sites": [["Y", "1a", 0, 0, 0], ["Cu", "2d", "1/3", "2/3", 0.2528], ["In", "1b", 0, 0, 0.5], ["O", "2d", "1/3", "2/3", 0.0942], ["O", "2d", "1/3", "2/3", 0.4124]], "relaxed_in": "r²SCAN", "starting_structure": "a calculated one from the Open Quantum Materials Database"}, "values": {"net_doping_per_cm3": [1e+18, 1e+19, 1e+20, 1e+21], "seebeck_coefficient_microvolt_per_K": {"300 K": [-428, -237, -85, null], "600 K": [-518, -323, -141, null], "900 K": [-380, -361, -177, null]}, "seebeck_coefficient_with_scattering_by_density_of_states_microvolt_per_K": {"300 K": [-374, -185, -61, null], "600 K": [-472, -278, -116, null], "900 K": [-463, -332, -155, null]}, "seebeck_coefficient_by_axis_microvolt_per_K": {"a": {"300 K": [-432, -241, -89, null], "600 K": [-524, -328, -145, null], "900 K": [-380, -366, -181, null]}, "c": {"300 K": [-400, -206, -36, null], "600 K": [-465, -268, -79, null], "900 K": [-385, -301, -112, null]}}, "conductivity_over_relaxation_time_1e18_per_ohm_m_s": {"300 K": [0.052, 0.51, 4.7, null], "600 K": [0.049, 0.48, 4.6, null], "900 K": [0.11, 0.47, 4.4, null]}, "conductivity_over_relaxation_time_by_axis_1e18_per_ohm_m_s": {"a": {"300 K": [0.068, 0.67, 6.6, null], "600 K": [0.066, 0.66, 6.4, null], "900 K": [0.15, 0.66, 6.3, null]}, "c": {"300 K": [0.02, 0.19, 1.1, null], "600 K": [0.014, 0.13, 0.86, null], "900 K": [0.021, 0.096, 0.7, null]}}, "undoped_seebeck_coefficient_microvolt_per_K": {"600 K": -486, "900 K": -315}, "undoped_seebeck_coefficient_with_scattering_by_density_of_states_microvolt_per_K": {"600 K": -724, "900 K": -487}, "undoped_seebeck_coefficient_by_axis_microvolt_per_K": {"a": {"600 K": -474, "900 K": -312}, "c": {"600 K": -613, "900 K": -368}}, "undoped_conductivity_over_relaxation_time_1e18_per_ohm_m_s": {"600 K": 0.0028, "900 K": 0.084}, "undoped_conductivity_over_relaxation_time_by_axis_1e18_per_ohm_m_s": {"a": {"600 K": 0.0039, "900 K": 0.12}, "c": {"600 K": 0.00072, "900 K": 0.016}}, "undoped_carriers_of_each_sign_per_cm3": {"600 K": 5e+16, "900 K": 1.5e+18}, "fermi_level_above_the_conduction_band_bottom_eV": {"300 K": [-0.06, 0.0, 0.12, null], "600 K": [-0.18, -0.06, 0.1, null], "900 K": [-0.27, -0.14, 0.07, null]}, "conductivity_mass_in_electron_masses": {"300 K": [0.54, 0.55, 0.59, null], "600 K": [0.58, 0.59, 0.62, null], "900 K": [0.61, 0.62, 0.64, null]}, "seebeck_mass_in_electron_masses": {"300 K": [0.6, 0.61, 0.64, null], "600 K": [0.61, 0.61, 0.6, null], "900 K": [0.59, 0.58, 0.57, null]}, "highest_power_factor_over_relaxation_time_1e10_W_per_m_K2_s": {"300 K": 3.8, "600 K": 9.1, "900 K": 14}, "doping_at_that_power_factor_per_cm3": {"300 K": 5e+19, "600 K": 8e+19, "900 K": 1e+20}, "seebeck_coefficient_at_that_power_factor_microvolt_per_K": {"300 K": -126, "600 K": -155, "900 K": -162}, "gap_of_these_bands_eV": 0.89}, "ground_state": {"method": "r²SCAN", "program": "dft", "energy_above_hull_meV_per_atom": 40, "magnetic_order": "none"}, "notes_on_the_results": {"notes": ["The undoped crystal's own electrons and holes change the coefficient by 10 μV/K or more up to 10¹⁸ per cm³ at 900 K, and the second set's often at heavier doping and lower temperature too. Those values hang on the gap, and on giving electrons and holes the same relaxation time. r²SCAN usually makes a gap too narrow. HSE06 gives these bands a gap of 1.89 eV.", "The bands have a gap of 0.89 eV, against a gap of 0.91 eV without spin–orbit coupling.", "Within 0.3 eV of their bottom, the conduction bands have minima at Γ (one valley).", "The sums count the calculated bands' states within 1.2 eV of the band edges, with BoltzTraP2's limit on the Fermi function's argument (fd._FD_XMAX) set to 60. For the second set, our script finds the mean squared velocity at each energy in bins of 0.005 meV, on up to eight randomly shifted k-meshes.", "BoltzTraP2 interpolated the bands from 757 k-points that symmetry leaves distinct, and misses further points near the edges by about 1 meV. The crystal's lattice planes lie up to 11.4 Å apart, so each k-point near a band edge was put on a line of 16 across the zone, at right angles to those planes. As a check, the sums were repeated with lines of half as many, and with a Fourier series that is smoother from one line to the next, each time with other random shifts. That changes the given tables of Seebeck coefficients and conductivities by 1% or less, with a coefficient's size taken as at least 86 μV/K and at most 500.", "The undoped values hang on the gap, and the coefficient above all on the assumption that electrons and holes have the same relaxation time. At 600 K they hold only for a perfect crystal, since a real one's defects can outnumber so few carriers. At 300 K so few carriers cross the gap that they aren't given.", "A null Seebeck coefficient at one doping is where the Fermi level would lie over 0.5 eV beyond the gap, which wasn't calculated."]}, "run_times": {"this_property": ["r²SCAN+SOC single point with band energies, 3 runs (8 atoms, 225 k-points): from 7 s (bands at 3 k-points) to 17 s (bands at 54 k-points) on 16 vCPUs (AMD EPYC), summing to 40 s.", "r²SCAN+SOC single point with band energies, 3 runs (8 atoms, 225 k-points): from 1.7 min (bands at 200 k-points) to 2.3 min (bands at 199 k-points) on 4 vCPUs (Intel Xeon), summing to 6.3 min.", "BoltzTraP2, band interpolation and Boltzmann transport, 3 runs (8 atoms, 9 bands): from 15 s (385 irreducible k-points) to 20 s (757 irreducible k-points) on 4 vCPUs (AMD EPYC), summing to 53 s.", "BoltzTraP2, band interpolation and search for valleys (8 atoms, 9 bands, 165 irreducible k-points): 4 s on 4 vCPUs (AMD EPYC).", "Together these used 40 vCPU-minutes."]}}